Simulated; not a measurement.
{"property": "XPS core-level shifts at a defect", "host": "zinc-blende InP", "formula": "InP", "space_group": "F-43m", "defect": "Be on a site of In next to O on a site of P", "symbol": "Be_In–O_P(0)", "charge": 0, "series": ["Core-level shifts of O in zinc-blende InP", "Core-level shifts of Be in zinc-blende InP", "Core-level shifts of the host's atoms around a guest on a site of In next to O on a site of P in zinc-blende InP"], "method": "Every value is calculated by DFT, and not measured, in the plane-wave PAW program VASP 6.6.1. The cell has 216 sites, on a lattice from r²SCAN in our DFT code, with one mean-value k-point, a cutoff of 410 eV and the PAW files Be_GW, In, O and P_GW. The In that gets a hole has In_d instead, whose d shell is in the valence, both with the hole and without, but not in the relaxation or the table of atoms. The start is the lowest state of this charge in an earlier search of many sites, shapes and spins, in r²SCAN and HSE06. Its relaxation is in the meta-GGA r²SCAN, as a closed shell. That state's bonds, charges and core levels are used to choose at most three atoms, within 5.5 Å of the defect. On that structure, r²SCAN, the screened hybrid HSE06 and the GGA PBEsol give each one's binding energy as the difference of two total energies (ΔSCF), without and with a whole core hole. Its electron leaves the cell, the valence electrons relax, and the atoms and the other core electrons are held. The hole has no spin, and there is no spin–orbit coupling. Such an energy holds a constant of the PAW file, so only its shift is given, from a reference in the same supercell. Our own code aligns each cell with the perfect one by its far atoms' core levels, and takes out the potential of a charged defect's images, as Kumagai and Oba's point charges (Phys. Rev. B 89, 195205) in the crystal's calculated static permittivity. Bader charges are from critic2, with the smooth valence density summed in the whole density's basins, so they can differ from all-electron ones. The warm-ups start from neutral atoms' density, which in a charged cell draws a harmless warning from VASP's mixer (BRMIX).", "definitions": "A positive shift is to a higher binding energy. It's that between two peaks of one sample, with one Fermi level, in the limit of few defects. A defect that moves the Fermi level also moves all the peaks together, which isn't counted. A charged defect's own potential is counted, with no screening by free carriers or by a nearby defect of the other sign. The initial-state part is from the Kohn–Sham core level in the ground state, and the screening part is the rest, which is negative where the electrons screen the hole better than at the reference. The final state is the one that an SCF with a closed shell reached, and there are no satellites, widths or intensities. Few atoms lie beside a dilute defect, so a shift doesn't show that its peak could be seen. A small v is a vacancy.", "lab_check": "This method missed its lab check, whose mark was a mean miss of 25%. On 36 shifts of a host's atom with one or two known bonds changed, r²SCAN's mean miss was 0.63 eV, or 56% of the measured shifts' mean size (59% in HSE06 and 52% in PBEsol). Of the 34 that were measured at 0.3 eV or more, it gave 33 the right sign and 1 almost no shift, but it gave the smaller shift of Si–H in silicon the wrong sign. All are lines of O, C, Si, Ge or As, so no metal's line was checked, and none was measured at a lone defect in a bulk crystal. They are of the same bond at a surface, at an interface or in a film, where its strain, screening and charge differ. Our shift was too large in 13 of the 14 where our defect was charged (mostly O–H), and too small in 15 of the 22 where it was neutral. On 6 shifts between two forms of a guest, mostly in heavily doped or implanted samples, r²SCAN's mean miss was 2.55 eV (89%), with every sign right. Most of that miss is from two shifts in SiO₂ between forms of opposite charge, which it made about 2.5 times too large.", "known_error": "In our tests in r²SCAN, a cell about twice as large moved 35 shifts at 16 charged defects by a mean 0.02 eV (1.5% of their mean size) and at most 0.08, and 12 shifts at 6 neutral ones by a mean 0.04 eV (6%) and at most 0.15, at a deep defect in silicon. A cutoff of 600 eV with harder PAW files for the light elements moved 20 shifts by a mean 0.01 eV (0.7%). Like atoms' core levels in the perfect cells differ by up to 0.04 eV, and mostly by under 0.01, so a shift of under 0.1 eV means little. Searching 61 defects again, with three times the random moves, found a lower state at 7 of their 183 stable charges (4%).", "notes": ["With one k-point, atoms that should be alike beside a deep defect in silicon can differ in their places and shifts, and the most shifted of them is the one given. This host's narrow gap probably gives it the same error.", "For Be 1s, r²SCAN's initial-state shifts are rough, and so are its screening parts. The whole shifts aren't affected."], "lines": [{"line": "O 1s", "atom": "O1", "which": "the defect's own O", "neighbours_in_r²SCAN": "3 In at 2.18 Å", "Bader_charge_in_r²SCAN_e": -1.12, "against": "the line of O_P(+1) in the same crystal", "shift_eV": {"r²SCAN": -0.78, "HSE06": -0.81, "PBEsol": -0.74}, "agreement_between_methods": "The three methods agree on the sign. They span 0.07 eV, or 9% of their mean size.", "parts_in_r²SCAN_eV": {"initial_state": -1.12, "screening": 0.34}, "alignment_and_images_included_in_r²SCAN_eV": -0.2, "reference_sites_in_r²SCAN": [{"neighbours": "4 In at 2.34 Å", "Bader_charge_e": -1.14}]}, {"line": "Be 1s", "atom": "Be2", "which": "the defect's own Be", "neighbours_in_r²SCAN": "3 P at 2.14 Å", "Bader_charge_in_r²SCAN_e": 1.57, "against": "the line of Be_In(-1) in the same crystal", "shift_eV": {"r²SCAN": 0.56, "HSE06": 0.61, "PBEsol": 0.51}, "agreement_between_methods": "The three methods agree on the sign. They span 0.10 eV, or 18% of their mean size.", "alignment_and_images_included_in_r²SCAN_eV": 0.14, "reference_sites_in_r²SCAN": [{"neighbours": "4 P at 2.25 Å", "Bader_charge_e": 1.57}]}, {"line": "In 3d", "atom": "In7", "which": "the In whose bonds the defect changes most, or one of several such, which is on or near a site of its own, 2.2 Å from the nearest part of the defect", "neighbours_in_r²SCAN": "1 O at 2.18 Å and 3 P at 2.56 to 2.58 Å", "Bader_charge_in_r²SCAN_e": 1.02, "against": "the line of In in the perfect crystal", "shift_eV": {"r²SCAN": 0.24, "HSE06": 0.26, "PBEsol": 0.2}, "agreement_between_methods": "The three methods agree on the sign. They span 0.06 eV, or 26% of their mean size.", "parts_in_r²SCAN_eV": {"initial_state": 0.09, "screening": 0.15}, "alignment_and_images_included_in_r²SCAN_eV": -0.07, "reference_sites_in_r²SCAN": [{"neighbours": "4 P at 2.56 Å", "Bader_charge_e": 0.82}]}], "structure_in_r²SCAN": {"shape": "One O lies 0.53 Å from a 4-fold site of P, with 3 In at 2.18 Å. One Be lies 0.60 Å from a 4-fold site of In, with 3 P at 2.14 Å. Those two atoms are 3.69 Å apart.", "largest_force_eV_per_Å": 0.04, "triplet_above_the_closed_shell_at_this_structure_and_k_point_eV": 1.57, "references": {"Be_In(-1)": "One Be lies on a 4-fold site of In, with 4 P at 2.25 Å.", "O_P(+1)": "One O lies on a 4-fold site of P, with 4 In at 2.34 Å."}, "primitive_cell_Å": ["2.9534 -2.9534 0.0000", "-2.9534 0.0000 -2.9533", "2.9534 2.9534 0.0000"], "supercell_matrix": [[-3, -6, -3], [-3, 0, 3], [-3, 0, -3]], "nearest_image_Å": 17.7}, "run_times": ["r²SCAN relaxation in VASP, with core levels and a triplet's single point, 3 runs (216 atoms): 1,380 to 2,621 s each on 16 vCPUs (AMD EPYC).", "r²SCAN relaxation of the perfect cell in VASP, with core levels (216 atoms): 463 s on 16 vCPUs (Intel Xeon).", "r²SCAN single point in VASP, and its Bader charges in critic2, 4 runs (216 atoms): 436 to 926 s each on 16 vCPUs (AMD EPYC).", "r²SCAN single points without a core hole and with each, in VASP, from a semilocal warm-up, 6 runs (216 atoms): 1,301 to 2,868 s each on 16 vCPUs (AMD EPYC, Intel Xeon).", "HSE06 single point without a core hole, in VASP, from a semilocal warm-up, 6 runs (216 atoms): 1,694 to 4,156 s each on 16 vCPUs (AMD EPYC, Intel Xeon).", "HSE06 single point with a core hole, in VASP, from a semilocal warm-up, 7 runs (216 atoms): 2,378 to 3,121 s each on 16 vCPUs (AMD EPYC, Intel Xeon).", "PBEsol single points without a core hole and with each, in VASP, from a semilocal warm-up, 6 runs (216 atoms): 555 to 1,303 s each on 16 vCPUs (AMD EPYC, Intel Xeon).", "PBEsol single point without a core hole, in VASP, from a semilocal warm-up (216 atoms): 196 s on 16 vCPUs (Intel Xeon)."]}